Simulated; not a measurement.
{"formula": "AmSe2I2", "space_group": "P-1", "property": "band gap", "method": {"name": "HSE06, without phonons or spin–orbit coupling", "program": "our DFT code", "known_error": "We have no test on such magnets, and in our tests on four magnetic dioxides of actinides HSE06 missed the measured gap by 0.3 eV on average."}, "notes": ["Whether the gap is direct is judged in the zone of the magnetic cell, which is twice as large as the crystal's primitive cell and folds its bands.", "With americium this gap may depend on the code: in our one test, of its diiodide, VASP's was 0.4 eV narrower than our DFT code's.", "HSE06 with spin–orbit coupling isn't set up here for magnets.", "Spin–orbit coupling, which is left out, splits a partly filled f shell, and may change this gap markedly.", "The remaining notes are on the crystal's structure and ground state.", "Nearly all the compounds of Am from which the hull is built are copies of like elements' compounds, so a missing competing phase is likelier than usual.", "A partly filled 5f shell has several states in r²SCAN, and a calculation can end in one that is up to 0.1 eV per atom above the lowest, with another gap and another ranking of the magnetic orders. In our tests against measurement, r²SCAN bound trivalent americium too weakly, by about 0.8 eV for each Am atom, and tetravalent by 0.4. So it can make americium divalent where it really isn't.", "The ground state's moments on americium are the spins alone, without the orbital moments that spin–orbit coupling brings. In trivalent americium, the usual kind, the orbital moment cancels the spin, so americium may really have no moment.", "r²SCAN+rVV10 can give a metal moments that are too large, or that the real one lacks, and can choose the wrong order."], "caution": "The crystal's structure or ground state is in some doubt; see the notes after the results.", "structure": {"cell": {"a": 7.629, "b": 7.665, "c": 7.968, "alpha": 86.82, "beta": 63.88, "gamma": 59.16}, "sites": [["Am", "2i", 0.1515, 0.1479, -0.0027], ["Se", "2i", 0.15, 0.956, 0.6791], ["Se", "2i", 0.2039, 0.7556, 0.1192], ["I", "2i", 0.2971, 0.4247, 0.7371], ["I", "2i", 0.3295, 0.2067, 0.2663]], "relaxed_in": "r²SCAN+rVV10", "starting_structure": "a guess, made by putting other elements into another crystal's structure, with its cell estimated from like compounds, by learned potentials and a fit to DFT's volumes"}, "values": {"band_gap_eV": 0.49, "gap_type": "indirect", "least_direct_gap_eV": 0.55, "band_gap_with_spin_orbit_eV": null}, "ground_state": {"method": "r²SCAN+rVV10", "program": "our DFT code", "energy_above_hull_meV_per_atom": 66, "band_gap_eV": 0.0, "band_gap_with_spin_orbit_eV": 0.0, "magnetic_order": "antiferromagnetic"}, "notes_on_the_results": {"notes": ["The remaining notes are on the crystal's structure and ground state.", "r²SCAN puts the filled 5f levels of americium too high and the empty ones too low, which can close a gap. Such salts are usually insulators, so the real crystal may well have a gap."]}, "run_times": {"this_property": ["Our DFT code, HSE06 single point with band energies, 4 runs (20 atoms, 18 k-points, spin-polarised): from 15 min (bands at 9 k-points) to 38 min (bands at 15 k-points) on 32 vCPUs, summing to 97 min.", "Our DFT code, PBEsol+U single point, 2 runs (20 atoms, 4 k-points, spin-polarised): 24 to 35 s each on 4 vCPUs (AMD EPYC).", "Our DFT code, PBEsol+U search for the lowest filling of the orbitals (20 atoms, 4 k-points, spin-polarised, light settings): 2.8 min on 4 vCPUs (AMD EPYC).", "Together these used 52 vCPU-hours."]}}